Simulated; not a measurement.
{"formula": "Cu2Sn", "space_group": "P4/nmm", "property": "electric field gradients and quadrupole couplings", "method": {"name": "r²SCAN", "program": "dft", "known_error": "In our tests on 74 crystals, 83 quadrupole couplings of various elements lay typically 10% from the measured ones, and within 25% four times in five, though small ones can be far off."}, "notes": ["The gradients are for atoms at rest. Vzz is the tensor's principal value of largest size. A coupling is the size of eQVzz/h, for the isotope's tabulated quadrupole moment Q (Stone, IAEA, INDC(NDS)-0833, 2021). A site's number counts its element's sites in the structure's order.", "Spin–orbit coupling is left out, which can move the gradients at and beside Sn. In our tests it moved some heavy elements' by next to nothing, and Bi's in Bi₂Se₃ by over half.", "The remaining notes are on the crystal's structure and ground state.", "r²SCAN puts grey tin, the reference for Sn, about 0.1 eV per atom too far below white tin, the metal (against the real difference in Mehl et al., arXiv:2010.07168). So a metal's formation energy can be about 0.1 eV too high for each Sn atom, as our fit to measured intermetallics also finds, with a wide scatter. That changes its energy above the hull only where elemental Sn is a competing phase."], "caution": "Some of these results are doubtful; see the notes after them.", "values": {"sites": {"Cu1": {"Vzz_1e21_V_per_m2": 0.61, "asymmetry": 0.0, "Vzz_axis": "along c", "isotope": "63Cu", "quadrupole_coupling_size_MHz": 3.25, "highest_NQR_line_MHz": 1.62}, "Cu2": {"Vzz_1e21_V_per_m2": -1.19, "asymmetry": 0.0, "Vzz_axis": "along c (towards a neighbouring Sn)", "isotope": "63Cu", "quadrupole_coupling_size_MHz": 6.31, "highest_NQR_line_MHz": 3.16}, "Sn": {"Vzz_1e21_V_per_m2": -5.15, "asymmetry": 0.0}}}, "structure": {"origin_choice": 2, "cell": {"a": 3.9, "c": 6.191}, "sites": [["Cu", "2a", 0.75, 0.25, 0], ["Cu", "2c", 0.25, 0.25, 0.2618], ["Sn", "2c", 0.25, 0.25, 0.6889]], "relaxed_in": "r²SCAN", "starting_structure": "a calculated one from the Alexandria database"}, "ground_state": {"method": "r²SCAN", "program": "dft", "energy_above_hull_meV_per_atom": 39, "magnetic_order": "none"}, "notes_on_the_results": {"notes": ["By Löwdin's projections, Cu1's d orbitals hold 9.76 electrons, and dxy + dx²−y² − (dxz + dyz)/2 − dz² is +0.03, with z along the axis of Vzz; Cu2's d orbitals hold 9.76 electrons, and dxy + dx²−y² − (dxz + dyz)/2 − dz² is −0.01, with z along the axis of Vzz. These counts move charge from anions to cations, so they compare only between sites with like neighbours, and to about 0.03 electron. A positive imbalance makes Vzz more positive, but uneven p orbitals, which aren't counted, often outweigh it.", "At Sn, a coarser mesh of k-points may change the gradient by up to a quarter, or by 0.04 × 10²¹ V/m² where it is small."]}, "run_times": {"this_property": ["r²SCAN single point with electric field gradients (6 atoms, 4,050 k-points): 11 s on 16 vCPUs (AMD EPYC).", "r²SCAN single point with electric field gradients (6 atoms, 2,016 k-points): 25 s on 4 vCPUs (AMD EPYC).", "r²SCAN single point (6 atoms, 968 k-points): 16 s on 4 vCPUs (AMD EPYC).", "Together these used 5.7 vCPU-minutes."]}}